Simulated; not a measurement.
{"formula": "Li3MnSbO6", "space_group": "C2", "property": "relaxed structure and formation energy", "method": {"name": "r²SCAN+U (U = 1.7 eV on Mn)", "program": "dft", "known_error": "On oxides and halides with a U in our tests, it missed measured formation enthalpies by 0.03 eV per atom and volumes by 1% on average. Its competing phases and elements may have used any of our builds. Put on one zero, their energies agreed within 0.13 meV per atom in nine of ten, but about one magnetic run in fifty ended in another state."}, "notes": ["A learned potential took the relaxation's first steps, and DFT finished it. No distortion of lower symmetry was looked for, except any that an order of spins or orbitals brings, so the crystal may be unstable against one.", "The values with spin–orbit coupling rest on a further run, with no atom moved and the spins started along c. All the others leave it out.", "The hull is built from a list of measured and predicted phases of these elements, in the same method. Most of those were relaxed by a learned potential and then loosely by DFT, which in a few left the potential's cell as it was.", "The energies of the metals with a U, and of O₂, F₂ and Cl₂, each have a shift that is fitted to measured formation enthalpies.", "A label such as Li1 counts that element's sites, in the structure's order.", "The formation energy is relative to bcc Li, Mn's fitted energy, rhombohedral Sb and O₂'s fitted energy.", "Its gap is called direct or indirect in the zone of the magnetic cell, which is twice as large as the crystal's primitive cell and folds its bands.", "In our tests on oxides, the gap in r²SCAN with a U missed measured ones by 0.5 eV on average, and was about as often too wide as too narrow.", "r²SCAN+U can choose the wrong magnetic order, or give one to a crystal that really has none."], "values": {"formation_energy_eV_per_atom": -2.034, "energy_above_hull_meV_per_atom": 48, "band_gap_eV": 2.98, "gap_is_direct": false, "least_direct_gap_eV": 3.12, "density_g_per_cm3": 4.43, "volume_Å3_per_atom": 9.99, "magnetic_order": "antiferromagnetic", "kind_of_order_is_decided_in_this_method": true, "net_moment_μB_per_formula_unit": 0.0, "formation_energy_with_spin_orbit_eV_per_atom": -2.03, "band_gap_with_spin_orbit_eV": 2.98, "dimensions_of_bonding": 3, "is_polar": true, "nearest_neighbours_Å": {"Mn–O": 1.89, "Sb–O": 1.98, "Li–O": 2.0}, "neighbours": {"Li1": "6 O (2 at 2.00, 2 at 2.01 and 2 at 2.56 Å) [LiO₆ octahedron, uneven bonds, angles 77 to 107°]", "Li2": "6 O (2 at 2.11, 2 at 2.18 and 2 at 2.32 Å) [LiO₆ octahedron, angles 75 to 111°]", "Li3": "6 O (2 at 2.06, 2 at 2.11 and 2 at 2.17 Å) [LiO₆ octahedron, angles 81 to 99°]", "Mn": "6 O (2 at 1.89, 2 at 1.90 and 2 at 1.96 Å) [MnO₆ octahedron, angles 83 to 94°]", "Sb": "6 O (2 at 1.98, 2 at 1.99 and 2 at 2.00 Å) [SbO₆ octahedron, angles 80 to 97°]", "O1 and O3": "1 Mn at 1.89 to 1.96 Å, 1 Sb at 1.98 to 1.99 Å and 3 Li at 2.00 to 2.32 Å", "O2": "1 Mn at 1.90 Å, 1 Sb at 2.00 Å and 3 Li (1 at 2.06, 1 at 2.18 and 1 at 2.56 Å)"}, "shortest_distances_of_other_pairs_Å": {"Li–Mn": 2.8, "Li–Li": 2.83, "Li–Sb": 2.89, "Mn–Sb": 2.93}, "lowest_mixture_of_other_formulas": [{"formula": "Li2MnO3", "space_group": "C2/m", "share_of_atoms": 0.545, "formation_energy_eV_per_atom": -2.198, "structure_is_from": "the Materials Project"}, {"formula": "LiSbO3", "space_group": "Pnna", "share_of_atoms": 0.455, "formation_energy_eV_per_atom": -1.942, "structure_is_from": "the Materials Project"}], "energy_above_that_mixture_meV_per_atom": 48}, "structure": {"cell": {"a": 5.118, "b": 8.776, "c": 5.128, "beta": 107.35}, "sites": [["Li", "2a", 0, 0, 0], ["Li", "2a", 0, 0.3255, 0], ["Li", "2b", 0, 0.4609, 0.5], ["Mn", "2b", 0, 0.1287, 0.5], ["Sb", "2b", 0, 0.7904, 0.5], ["O", "4c", 0.2012, 0.961, 0.725], ["O", "4c", 0.2283, 0.2821, 0.7104], ["O", "4c", 0.2423, 0.1356, 0.2841]], "relaxed_in": "r²SCAN+U (U = 1.7 eV on Mn)", "before_relaxation": {"source": "a calculated one from the Open Quantum Materials Database", "space_group": "C2", "cell": {"a": 5.125, "b": 8.818, "c": 5.08, "beta": 108.47}, "sites": [["Li", "2a", 0, 0, 0], ["Li", "2a", 0, 0.3268, 0], ["Li", "2b", 0, 0.4745, 0.5], ["Mn", "2b", 0, 0.1406, 0.5], ["Sb", "2b", 0, 0.8027, 0.5], ["O", "4c", 0.2097, 0.9737, 0.7297], ["O", "4c", 0.2341, 0.2958, 0.7183], ["O", "4c", 0.2377, 0.1474, 0.277]]}}, "notes_on_the_results": {"notes": ["Through their 6 O, Li1 and Li2 each share edges with 5 Li, 2 Mn and 2 Sb, and corners with 2 Li (Li–O–Li 164 to 171°), 2 Mn and 2 Sb. Through its 6 O, Li3 shares edges with 4 Li, 3 Mn and 3 Sb, and corners with 4 Li (Li–O–Li 164 to 171°). Through its 6 O, Mn shares edges with 7 Li and 3 Sb, and corners with 4 Li. Through its 6 O, Sb shares edges with 7 Li and 3 Mn, and corners with 4 Li.", "Another structure of this formula, one from OQMD in space group C2 too but with its atoms arranged differently, lies 8 meV per atom below the crystal. That structure has a formation energy of −2.042 eV per atom and 9.8 Å³ per atom, and is listed with 11 atoms in its primitive cell. On its own mesh of k-points, that structure's gap is 2.6 eV in r²SCAN+U (a full calculation may find another magnetic order, and a gap that differs by about 1 eV).", "Occupations of the d shells' natural orbitals, out of 1 for each spin, with U = 1.7 eV on Mn: Mn, majority 0.99 × 3, 0.50, 0.49 and minority 0.33, 0.32, 0.12 × 2, 0.11."]}, "run_times": {"relaxation_and_ground_state": ["The learned potential PET-OMat, first guess at the structure, which DFT may not use (11 atoms): 12 s on 4 vCPUs (AMD EPYC).", "r²SCAN+U single point, 7 runs: from 10 s (11 atoms, 4×4×4 k-mesh, spin-polarised, light settings) to 21 s (22 atoms, 32 k-points, spin-polarised, light settings) on 4 vCPUs, summing to 1.7 min.", "r²SCAN+U single point, 5 runs (spin-polarised): from 6 s (22 atoms, 32 k-points, light settings) to 57 s (22 atoms, 180 k-points) on 16 vCPUs, summing to 97 s.", "r²SCAN+U relaxation (11 atoms, 84 k-points, spin-polarised, 7 steps): 10 s on 16 vCPUs (AMD EPYC).", "r²SCAN+U single point with band energies, 3 runs (22 atoms, spin-polarised): from 13 s (32 k-points, bands at 13 k-points) to 44 s (180 k-points, bands at 132 k-points) on 16 vCPUs, summing to 80 s.", "r²SCAN+U+SOC single point with band energies (22 atoms, 32 k-points, bands at 13 k-points): 14 s on 16 vCPUs (AMD EPYC).", "Together these used 61 vCPU-minutes."]}}